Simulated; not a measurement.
{"formula": "Y5Mg24", "space_group": "I-43m", "property": "Raman spectrum", "method": {"name": "harmonic modes at Γ, from force constants by displacements in r²SCAN", "program": "The DFT code, with our own scripts for the modes and their symmetries", "known_error": "In our tests on 8 metals, half of 23 measured Raman lines were met within 2.1%, but three were 13 to 15% off."}, "notes": ["The lines' areas aren't calculated.", "Scattering by magnons is left out.", "The k-points can move a metal's low modes far: in our tests a denser mesh raised one by half in one metal, and made a large imaginary one real in another."], "caution": "Some of these results are doubtful; see the notes after them.", "values": {"lines_allowed_by_symmetry": 24, "strongest_line_cm-1": null, "strongest_line_percent_of_area": null, "strongest_line_efficiency_1e-9_per_cm_per_sr": null, "total_efficiency_1e-9_per_cm_per_sr": null, "lines": [{"frequency_cm-1": 88, "symmetry": "T2", "kinetic_energy_and_motion": "Y 56%, Mg 44%"}, {"frequency_cm-1": 93, "symmetry": "E", "kinetic_energy_and_motion": "Y 80%, Mg 20%"}, {"frequency_cm-1": 99, "symmetry": "A1", "kinetic_energy_and_motion": "Y 91%"}, {"frequency_cm-1": 114, "symmetry": "T2", "kinetic_energy_and_motion": "Y 78%, Mg 22%"}, {"frequency_cm-1": 116, "symmetry": "T2", "kinetic_energy_and_motion": "Mg 62%, Y 38%"}, {"frequency_cm-1": 119, "symmetry": "T2", "kinetic_energy_and_motion": "Mg 55%, Y 45%"}, {"frequency_cm-1": 128, "symmetry": "E", "kinetic_energy_and_motion": "Mg 95%"}, {"frequency_cm-1": 154, "symmetry": "A1", "kinetic_energy_and_motion": "Mg 97%"}, {"frequency_cm-1": 154, "symmetry": "T2", "kinetic_energy_and_motion": "Mg 83%, Y 17%"}, {"frequency_cm-1": 160, "symmetry": "T2", "kinetic_energy_and_motion": "Mg 96%"}, {"frequency_cm-1": 164, "symmetry": "T2", "kinetic_energy_and_motion": "Mg 97%"}, {"frequency_cm-1": 168, "symmetry": "E", "kinetic_energy_and_motion": "Mg 90%"}, {"frequency_cm-1": 177, "symmetry": "E", "kinetic_energy_and_motion": "Mg 100%"}, {"frequency_cm-1": 197, "symmetry": "T2", "kinetic_energy_and_motion": "Mg 87%"}, {"frequency_cm-1": 203, "symmetry": "A1", "kinetic_energy_and_motion": "Mg 94%"}, {"frequency_cm-1": 211, "symmetry": "E", "kinetic_energy_and_motion": "Mg 99%"}, {"frequency_cm-1": 212, "symmetry": "T2", "kinetic_energy_and_motion": "Mg 99%"}, {"frequency_cm-1": 244, "symmetry": "E", "kinetic_energy_and_motion": "Mg 99%"}, {"frequency_cm-1": 253, "symmetry": "T2", "kinetic_energy_and_motion": "Mg 99%"}, {"frequency_cm-1": 263, "symmetry": "A1", "kinetic_energy_and_motion": "Mg 100%"}, {"frequency_cm-1": 272, "symmetry": "T2", "kinetic_energy_and_motion": "Mg 99%"}, {"frequency_cm-1": 275, "symmetry": "T2", "kinetic_energy_and_motion": "Mg 100%"}, {"frequency_cm-1": 275, "symmetry": "E", "kinetic_energy_and_motion": "Mg 98%"}, {"frequency_cm-1": 287, "symmetry": "A1", "kinetic_energy_and_motion": "Mg 99%"}], "optical_modes_by_where_symmetry_allows_them": {"Raman": "5A1 + 7E", "Raman and infrared": "12T2", "neither Raman nor infrared": "2A2 + 9T1"}}, "structure": {"cell": {"a": 11.255}, "sites": [["Y", "2a", 0, 0, 0], ["Y", "8c", 0.1876, 0.1876, 0.1876], ["Mg", "24g", 0.09, 0.09, 0.7189], ["Mg", "24g", 0.1438, 0.1438, 0.4683]], "relaxed_in": "r²SCAN", "starting_structure": "a calculated one from the Materials Project"}, "ground_state": {"method": "r²SCAN", "program": "dft", "energy_above_hull_meV_per_atom": 10, "magnetic_order": "ferromagnetic", "kind_of_order_is_decided_in_this_method": false}, "notes_on_the_results": {"notes": ["In r²SCAN the crystal has no gap, so any laser would be in resonance.", "A separate calculation of its harmonic spectrum, by frozen waves, found no imaginary mode at its own wavevectors.", "The remaining notes are on the crystal's structure and ground state.", "The magnetic order is undecided, since the lowest states are too close to rank with confidence. DFT often gives a metal weak moments that the real one lacks, so this one's may not be real."]}, "run_times": {"this_property": ["r²SCAN finite-difference Γ-point phonons with their ground state (29 atoms, 5×5×5 k-mesh, spin-polarised): 31 min on 16 vCPUs (Intel Xeon)."]}}